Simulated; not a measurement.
{"formula": "Ca3La2Au2", "space_group": "C2/m", "property": "Bader charges", "method": {"name": "r²SCAN, with Bader's analysis of the density", "program": "our DFT code", "known_error": "In our tests on over 100 crystals, our DFT code's and VASP's mean charges of an element differed by 0.01 e in the median, and by about 0.3 e at most, in perchlorates, where our DFT code's match a calculation with all the electrons."}, "notes": ["Sites are numbered by element in the order of the structure's list, and are given only where an element's atoms differ by 0.05 e or more.", "A Bader charge is not an oxidation state: in a salt it's usually smaller, and in an alloy it also counts how the atoms share the space.", "Our own script averages the atoms' charges, and gives any maximum of the density on a bond between two like atoms of a non-metal or metalloid to those atoms.", "Electrons between the atoms, as in an electride, count as an atom's unless the density has a maximum there.", "The values leave out spin–orbit coupling."], "caution": "The crystal's structure or ground state is in some doubt; see the notes after the results.", "structure": {"cell": {"a": 13.154, "b": 3.94, "c": 9.73, "beta": 116.48}, "sites": [["Ca", "2a", 0, 0, 0], ["Ca", "4i", 0.1181, 0, 0.4334], ["La", "4i", 0.3257, 0, 0.1785], ["Au", "4i", 0.3295, 0, 0.7651]], "relaxed_in": "r²SCAN", "starting_structure": "a calculated one from the Alexandria database"}, "values": {"mean_charges_e": {"Ca": 1.22, "La": 0.4, "Au": -2.23}, "charges_of_unlike_sites_e": {"Ca1": 1.27, "Ca2": 1.19}, "mean_basin_volumes_Å3": {"Ca": 18.3, "La": 40.6, "Au": 44.9}}, "ground_state": {"method": "r²SCAN", "program": "our DFT code", "energy_above_hull_meV_per_atom": 47, "magnetic_order": "antiferromagnetic"}, "notes_on_the_results": {"notes": ["The remaining notes are on the crystal's structure and ground state.", "Only some starts reach its moments, and DFT often gives such a metal moments that the real one lacks, so this one's may not be real."]}, "run_times": {"this_property": ["Our DFT code, r²SCAN single point with Bader charges, 2 runs (14 atoms, 225 k-points, spin-polarised): 3.5 to 9.3 min each on 16 vCPUs (AMD EPYC)."]}}